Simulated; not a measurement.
{"formula": "Y2Si2O7", "space_group": "P2_1/c", "property": "point defect", "of": {"defect": "F on O's site", "site": ["O", "4e", 0.2946, 0.5513, 0.135]}, "method": {"name": "HSE06 supercell at one k-point, with the atoms held where r²SCAN left them after a search in PBEsol, and corrected for its size", "program": "VASP 6.6.1, with our DFT code for the band gap and the permittivities, and pydefect 0.10.1 for the correction", "known_error": "Twenty donors' levels were 0.13 eV from measured ones on average, but the eight deeper than 0.1 eV were 0.3 off and the worst 1.2."}, "notes": ["The study in r²SCAN has these doubts. A charge more negative than −1 would be unusual for this defect, and isn't counted. Its last electrons may be trapped on the host's atoms beside it. Whether a charge more negative than −1 is stable isn't known, since that turns on an energy that this method can't give. The hybrid ran only on its structures, so a level beside a charge of −2 isn't settled here either.", "Only the nearest neighbours are listed, so longer bonds may be left out.", "The remaining notes are on the crystal's structure and ground state.", "The gap in r²SCAN is typically 20 to 30% too narrow, by our tests."], "caution": "Some of these results are doubtful; see the notes after them.", "values": {"host_band_gap_eV": 6.73, "stable_charges": [1, -1], "further_charges_may_be_stable": true, "transition_levels": [{"charges": "+1/-1", "above_valence_band_eV": 4.97, "below_conduction_band_eV": 1.75}]}, "structure": {"cell": {"a": 4.701, "b": 10.852, "c": 5.595, "beta": 96.09}, "sites": [["Y", "4e", 0.388, 0.1507, 0.5927], ["Si", "4e", 0.1405, 0.6118, 0.3566], ["O", "2a", 0, 0, 0], ["O", "4e", 0.1178, 0.2019, 0.2512], ["O", "4e", 0.2946, 0.5513, 0.135], ["O", "4e", 0.3771, 0.6823, 0.5399]], "relaxed_in": "r²SCAN", "starting_structure": "a calculated one from the Materials Project"}, "ground_state": {"method": "r²SCAN", "program": "our DFT code", "energy_above_hull_meV_per_atom": 0, "magnetic_order": "none"}, "notes_on_the_results": {"notes": ["Charges from +1 to −3 were calculated, in a supercell of 88 atoms whose images lie 10.4 Å apart. There, at one mean-value k-point, away from Γ, VASP relaxed 18 defect structures with PBEsol, and then, with r²SCAN, the best at each charge that the defect held. A relaxation stops, often at its first step in the second functional, once it is predicted to gain under 4 meV more in the first or 8 meV in the second, and that gain is counted. One that runs out of steps may have up to 50 meV left. The size correction (after Kumagai and Oba) uses a static permittivity of 8.5 to 10.3 by axis. Of three sites it is on the one that is lowest at a charge of +1, by 0.05 and 0.67 eV in PBEsol. Its other charges were started only there, and on another site its levels may differ. Of the four sites that O has, only three were calculated.", "VASP then ran HSE06 on five of the defect's structures and on the perfect cell, with the atoms held. Those are the states that were stable in r²SCAN or might become so, and the hybrid hasn't tested any other charge. The valence-band top is the perfect cell's highest level, moved by r²SCAN's step from its k-point to the true top, and the gap of 6.7 eV is HSE06's by our DFT code.", "As the Fermi level rises through the gap, the defect's charge seems to go from +1 to −1, then −2. (+1/−1) lies 4.97 eV above the valence-band top and 1.75 eV below the conduction-band bottom. It takes more than one electron at once (negative U), and there the charge 0 lies 0.49 eV higher. (−1/−2) isn't settled, and came out 6.69 eV above the valence-band top and 0.04 eV below the conduction-band bottom.", "Counting from the valence-band top, the study from r²SCAN's energies, in the same gap, has (+1/−1) at 4.86 eV; (−1/−2) at 6.54 eV. Not all of that study's levels are settled.", "At a charge of +1, it has 1 Si at 1.72 Å and 1 Y at 2.40 Å, where O had 1 Si at 1.64 Å and 2 Y at 2.25 to 2.33 Å (of which 1 Y is now 2.61 Å away). At a charge of −1, it has 2 Y at 2.19 to 2.30 Å and 1 O at 2.63 Å, where O had 1 Si at 1.64 Å, 2 Y at 2.25 to 2.33 Å and 1 O at 2.81 Å (of which 1 Si is now 2.82 Å away), and lies 1.2 Å off the site, and one O atom has moved 0.9 Å away from the defect's site. At a charge of −2, with one unpaired electron and 79% of the atoms' spin on two Y, it has 3 Y at 2.27 to 2.52 Å, 3 O at 2.60 to 2.67 Å and 1 Si at 2.75 Å, where O had 1 Si at 1.64 Å and 2 Y at 2.25 to 2.33 Å (of which 1 Si is now 2.84 Å away), and lies 1.5 Å off the site, and one O atom has moved 0.8 Å away from the defect's site.", "That near the conduction-band bottom, and at so high a charge, (−1/−2) may not lie in the gap at all, given the error of the correction for the cell's size.", "HSE06 often makes so wide a gap too narrow, by a few tenths of an eV or, in the widest, by over 2 eV, so levels may lie further from one edge or both than is given, and one just inside the true gap may be missed.", "Another form of this crystal is 1 meV per atom lower, so this one may be unstable to a distortion that this supercell can't hold."]}, "run_times": {"this_property": ["Our DFT code, r²SCAN single point (22 atoms, 40 k-points): 12 s on 4 vCPUs (Intel Xeon 6975P-C).", "Our DFT code, HSE06 single point with band energies (22 atoms, 20 k-points, bands at 3 k-points): 71 s on 16 vCPUs (AMD EPYC).", "Our DFT code, r²SCAN single point with band energies (22 atoms, 72 k-points, bands at 4 k-points): 15 s on 4 vCPUs (AMD EPYC).", "Our DFT code, r²SCAN DFPT Γ-point phonons, permittivity and Born charges with their ground state (22 atoms, 40 k-points, further k-points of its own for the field's response): 2.4 min on 4 vCPUs (Intel Xeon 6975P-C).", "pydefect, finite-size charge corrections, 23 runs: 2 to 4 s each on 4 vCPUs (AMD EPYC), summing to 66 s.", "Its runs, timed or not, include those on the perfect crystal, and the semilocal search for the defect's structures."]}}